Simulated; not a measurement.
{"formula": "Lu5Ru2O12", "space_group": "C2/m", "property": "surface energy and band edges", "of": {"face": "(1 1 -1)", "termination": "Lu, with 2 O at 0.13 Å beneath it as cut"}, "method": {"name": "r²SCAN on a slab", "program": "dft", "known_error": "Magnets with a gap are untested, and on ten faces of other crystals ionisation energies were on average 0.8 eV too low in r²SCAN and 0.4 eV off in HSE06, and up to 1.7 and 1.1 too low."}, "notes": ["The slab was started in the crystal's magnetic order, and no other was tried at the face.", "The band edges given are the crystal's own.", "The surface stress is rough: in our test on one face of a metal, it went from 0.8 to 1.9 N/m with the mesh and the thickness.", "The moments are sizes, for each element's outermost atoms, however deep those lie. Each is within a sphere whose radius is about 0.4 of its atom's shortest bond, so a change in that bond at the face changes the value by that alone.", "The cut breaks 11.1 Lu–O (2.20 to 2.27 Å), 3.7 Ru–O (1.93 Å) and 1.9 Ru–Ru (2.45 Å) bonds per nm², for the two new faces together.", "The slab's atoms weren't shaken in DFT, so any distortion that orders the orbitals at the face may have been missed. In our tests with a U on six faces whose ions have a choice of orbitals, shaking lowered two surface energies, by 12 and 23%.", "The slab is bare and stoichiometric. A learned potential (PET-OMat) chose its cut and starting positions, from which r²SCAN relaxed it, with its middle held. A reconstruction may have been missed.", "The remaining notes are on the crystal's structure and ground state.", "r²SCAN can choose the wrong magnetic order, or give one to a crystal that really has none."], "caution": "Some of these results are doubtful; see the notes after them.", "structure": {"cell": {"a": 12.175, "b": 5.56, "c": 7.276, "beta": 107.69}, "sites": [["Lu", "2a", 0, 0, 0], ["Lu", "4i", 0.3015, 0, 0.1411], ["Lu", "4i", 0.3128, 0, 0.6732], ["Ru", "4h", 0, 0.2207, 0.5], ["O", "4i", 0.0018, 0, 0.2952], ["O", "4i", 0.4988, 0, 0.3203], ["O", "8j", 0.1524, 0.252, 0.072], ["O", "8j", 0.1669, 0.2515, 0.5865]], "relaxed_in": "r²SCAN", "starting_structure": "a guess, made by putting other elements into another crystal's structure, and relaxing or resizing it with learned potentials", "slab": {"atoms": 190, "thickness_A": 21.7, "surface_cell": {"a": 8.41, "b": 13.38, "gamma": 73.6}}}, "values": {"surface_energy_J_per_m2": 1.32, "ionisation_energy_eV": 4.9, "electron_affinity_eV": 4.51, "work_function_eV": 4.67, "gap_at_face_eV": 0.0, "tensile_surface_stress_averaged_over_directions_N_per_m": 2.0, "outer_atoms_move_out_from_slab_middle_A": {"Lu": -0.2}, "moment_within_spheres_of_topmost_atoms_μB": {"Ru": 0.43}, "their_moment_within_spheres_in_the_crystal_μB": {"Ru": 0.8}}, "ground_state": {"method": "r²SCAN", "program": "dft", "energy_above_hull_meV_per_atom": 0, "magnetic_order": "antiferromagnetic"}, "notes_on_the_results": {"notes": ["Those differ slightly, which adds to the error of any difference between the runs, and can by itself fail a check.", "Relaxing moves O atoms by up to 1.4 Å, so the values are of a face that has rearranged, and may no longer end as it was cut.", "The slab has no gap. That may be because its faces have states of their own, but also because its d or f electrons have filled other orbitals than in the crystal, so all its values are doubtful.", "HSE06 wasn't run on this slab, and so gives no band edges, but it gives the crystal a gap of 1.16 eV.", "The remaining notes are on the crystal's structure and ground state.", "Without a U, the gap in r²SCAN of a compound with moments on an open d shell can be several times too narrow.", "The ground state leaves out spin–orbit coupling, which is strong on Ru, and can change or remove the moments, and with them the order and any gap."]}, "run_times": {"this_property": ["The learned potential PET-OMat, first guess at the structure, which DFT may not use (38 atoms): 8 s on 4 vCPUs (AMD EPYC).", "The learned potential PET-OMat, screening and relaxations of candidate slabs, 5 runs: from 8 s (at most 96 atoms) to 9.0 min (at most 165 atoms, 8 faces) on 16 vCPUs (AMD EPYC), summing to 16 min.", "r²SCAN relaxation in a fixed cell, 9 runs (spin-polarised, cell with vacuum): from 3.5 min (76 atoms, 24 k-points, 2 steps) to 14 min (114 atoms, 24 k-points, 5 steps) on 16 vCPUs, summing to 60 min.", "r²SCAN relaxation in a fixed cell, 2 runs (spin-polarised, cell with vacuum): 11 min (114 atoms, 24 k-points, 7 steps) and 14 min (190 atoms, 15 k-points, 6 steps) on 32 vCPUs (AMD EPYC).", "r²SCAN single point, 14 runs (spin-polarised): from 37 s (38 atoms, 90 k-points) to 17 min (114 atoms, 54 k-points, cell with vacuum) on 16 vCPUs (AMD EPYC), summing to 80 min.", "r²SCAN single point, 3 runs (spin-polarised, cell with vacuum): from 6.8 min (114 atoms, 54 k-points) to 27 min (190 atoms, 35 k-points) on 32 vCPUs, summing to 49 min.", "r²SCAN single point with band energies, 3 runs (spin-polarised): from 16 s (38 atoms, 18 k-points, bands at 1 k-point) to 13 min (114 atoms, 15 k-points, bands at 17 k-points, cell with vacuum) on 16 vCPUs, summing to 14 min.", "HSE06 single point with band energies (38 atoms, 18 k-points, bands at 4 k-points, spin-polarised): 95 s on 32 vCPUs (AMD EPYC).", "HSE06 single point (76 atoms, 6 k-points, spin-polarised, cell with vacuum): 19 min on 16 vCPUs (AMD EPYC).", "HSE06 single point (76 atoms, 6 k-points, spin-polarised, cell with vacuum): 14 min on 32 vCPUs (AMD EPYC).", "HSE06 single point, with its SCF unconverged (76 atoms, 6 k-points, spin-polarised, cell with vacuum): 17 min on 32 vCPUs (AMD EPYC).", "HSE06 single point (76 atoms, 6 k-points, spin-polarised, cell with vacuum): 7.1 h on 32 vCPUs (AMD EPYC).", "Together these used 334 vCPU-hours.", "These runs were for 4 cuts of its faces together."]}}